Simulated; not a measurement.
{"material": "monolayer Bi₂Se₃ on Bi(01-12)", "family": "contacts to monolayer semiconductors", "design": {"channel": "Bi2Se3", "contact": "Bi", "face": "(01-12)"}, "system": "monolayer Bi₂Se₃ on Bi(01-12)", "channel": "Bi₂Se₃", "contact": "Bi", "contact_structure": "arsenic type", "contact_face": "(01-12)", "method": "One unstrained sheet on a slab of the contact, relaxed in r²SCAN+rVV10 by our DFT code, with 0.1 eV of Gaussian smearing, from a structure that the learned potential PET-MAD had chosen and relaxed. The Fermi level and the electrostatic potential are from r²SCAN+rVV10 single points in our DFT code. The work of separation is from r²SCAN+rVV10 single points on the whole and its two parts, in our DFT code. The free sheet's HSE06 band edges, from our DFT code, with spin–orbit shifts from HSE06 runs with and without the coupling in our DFT code, are placed by the electrostatic potential at the sheet's innermost atoms. The values are the cells' weighted mean. The check against measurements used spin–orbit shifts from r²SCAN+rVV10 in VASP, and wasn't repeated with the shifts that are used here.", "check_against_measurements": {"summary": "Against published spectra of 18 monolayers on clean conductors (such as those of Bruix et al.), hole barriers were 0.20 eV off (root mean square, and 0.64 at worst), and the change from one channel to another 0.13 eV off, while three monolayer transistors' electron barriers (Xing et al. and Liu et al.) were 0.16 to 0.63 eV under the calculated ones. The change from one contact to another is much less sure: in those spectra it was 0.23 eV off, no better than predicting no change (0.20), and in devices, mostly of thicker flakes that were calculated as one sheet, it was 0.34 eV off against 0.42, a gain that rests on one laboratory's series, with only 5 of 14 large calculated changes measured at half their size or more. One more measured contact gave no result, as its relaxation didn't settle. A later comparison, with one spectrum each of MoSSe, WSSe, PtTe₂, phosphorene, arsenene and PbI₂ (such as that of Sakano et al.), was worse: their hole barriers were 0.38 eV off (0.73 for phosphorene), and a change of channel 0.41 eV, against 0.73 for predicting none. Beyond those, only the dichalcogenides of Mo and W, PtSe₂, InSe and GaSe were compared. The other properties, the metallic compounds and most of the other contacts weren't.", "properties": {"electron barrier": {"bar": "missed, with an error of 0.23 eV in a change of contact in spectra, against 0.20 for predicting no change, though it met the bar in devices and, over all the spectra, for a change of channel", "least_change_taken_as_resolved": "0.45 eV"}, "hole barrier": {"bar": "missed, with an error of 0.23 eV in a change of contact in spectra, against 0.20 for predicting no change, though it met the bar in devices and, over all the spectra, for a change of channel", "least_change_taken_as_resolved": "0.45 eV"}}, "failed": {"a barrier's change between two contacts, against spectra": "an error in a change of 0.23 eV, against a bar of 0.40 and 0.20 for predicting no change, though it beat that against devices"}}, "limits": "This is an ideal, clean and static contact to an undoped sheet, unlike a metal that is evaporated straight onto one. The free sheet's edges are moved rigidly, which leaves out the contact's screening of the gap and the mixing of their states. Barriers read from transistors can be far lower. Only pure Fe, Co and Ni have spin, and no charge density wave is looked for, though a contact's free top layer can relax into one. The sheet can shift one thin slab's work function by up to about 0.3 eV.", "caution": "Some of these results are doubtful; see the notes after them.", "definitions": "The electron barrier is the sheet's conduction edge less the Fermi level, and the hole barrier the Fermi level less its valence edge. The spacing is between the two facing planes of atoms. The work of separation parts the two without letting either relax.", "free_sheet": {"structure": "quintuple layer", "lattice_A": [4.129, 4.129], "ionisation_energy_eV": 6.283, "electron_affinity_eV": 5.511}, "values": {"electron_barrier_eV": -0.865, "hole_barrier_eV": 1.637, "work_function_of_slab_underside_eV": 4.132, "vacuum_level_change_on_adding_sheet_eV": 0.539, "rigid_work_of_separation_J_per_m2": 0.351, "spacing_between_outer_planes_A": 3.267}, "cells": [{"contact_thickness": "6 planes", "contact_strains": [0.0324, -0.0084], "area_A2": 177.22, "weight": 0.5, "values": {"electron_barrier_eV": -0.803, "hole_barrier_eV": 1.574, "work_function_of_slab_underside_eV": 4.285, "vacuum_level_change_on_adding_sheet_eV": 0.446, "rigid_work_of_separation_J_per_m2": 0.338, "spacing_between_outer_planes_A": 3.276}, "largest_force_eV_per_A": 0.014, "structure_from_learned_potential": {"cell_A": [[-2.065, 10.729, 0.0], [-16.518, 0.0, 0.0], [0.0, 0.0, 30.551]], "symbols": ["Bi", "Bi", "Se", "Se", "Se", "Bi", "Bi", "Se", "Se", "Se", "Bi", "Bi", "Se", "Se", "Se", "Bi", "Bi", "Se", "Se", "Se", "Bi", "Bi", "Se", "Se", "Se", "Bi", "Bi", "Se", "Se", "Se", "Bi", "Bi", "Se", "Se", "Se", "Bi", "Bi", "Se", "Se", "Se", "Bi", "Bi", "Se", "Se", "Se", "Bi", "Bi", "Se", "Se", "Se", "Bi", "Bi", "Se", "Se", "Se", "Bi", "Bi", "Se", "Se", "Se", "Bi", "Bi", "Bi", "Bi", "Bi", "Bi", "Bi", "Bi", "Bi", "Bi", "Bi", "Bi", "Bi", "Bi", "Bi", "Bi", "Bi", "Bi", "Bi", "Bi", "Bi", "Bi", "Bi", "Bi", "Bi", "Bi", "Bi", "Bi", "Bi", "Bi", "Bi", "Bi", "Bi", "Bi", "Bi", "Bi", "Bi", "Bi", "Bi", "Bi", "Bi", "Bi", "Bi", "Bi", "Bi", "Bi", "Bi", "Bi"], "positions_A": [[-30.661, 10.681, 22.0], [-28.587, 11.873, 18.13], [-30.661, 13.068, 20.031], [-30.65, 10.701, 16.494], [-28.584, 11.876, 23.549], [-32.727, 14.261, 22.0], [-30.663, 15.458, 18.114], [-32.711, 16.658, 20.022], [-32.719, 14.282, 16.501], [-30.651, 15.444, 23.55], [-34.786, 17.839, 21.995], [-32.706, 19.049, 18.098], [-34.774, 20.236, 20.027], [-34.791, 17.85, 16.532], [-32.724, 19.026, 23.551], [-26.537, 10.686, 21.99], [-24.455, 11.891, 18.076], [-26.513, 13.071, 20.01], [-26.528, 10.689, 16.531], [-24.463, 11.881, 23.542], [-28.594, 14.261, 21.993], [-26.504, 15.47, 18.094], [-28.583, 16.642, 20.03], [-28.584, 14.236, 16.537], [-26.534, 15.458, 23.543], [-30.657, 17.833, 21.996], [-28.569, 19.039, 18.129], [-30.664, 20.213, 20.045], [-30.642, 17.826, 16.514], [-28.591, 19.035, 23.546], [-22.408, 10.684, 21.995], [-20.352, 11.878, 18.124], [-22.405, 13.075, 20.035], [-22.381, 10.692, 16.478], [-20.339, 11.873, 23.542], [-24.472, 14.262, 21.986], [-22.405, 15.442, 18.108], [-24.468, 16.654, 20.016], [-24.453, 14.282, 16.478], [-22.407, 15.453, 23.55], [-26.539, 17.837, 21.987], [-24.468, 19.028, 18.084], [-26.521, 20.226, 20.006], [-26.538, 17.862, 16.509], [-24.465, 19.032, 23.548], [-18.27, 10.686, 21.986], [-16.177, 11.892, 18.109], [-18.271, 13.075, 20.031], [-18.276, 10.694, 16.555], [-16.213, 11.882, 23.55], [-20.342, 14.26, 21.996], [-18.267, 15.446, 18.135], [-20.336, 16.64, 20.027], [-20.318, 14.256, 16.538], [-18.272, 15.461, 23.548], [-22.408, 17.835, 22.001], [-20.353, 19.023, 18.148], [-22.4, 20.214, 20.027], [-22.375, 17.827, 16.518], [-20.335, 19.031, 23.541], [-5.886, 8.3, 13.378], [-3.044, 4.29, 13.377], [-0.193, 0.246, 13.395], [-12.318, 9.66, 13.382], [-9.472, 5.636, 13.384], [-6.647, 1.592, 13.385], [-15.936, 6.931, 13.383], [-13.096, 2.925, 13.383], [-10.075, 2.672, 13.365], [-9.307, 9.36, 13.352], [-6.461, 5.344, 13.355], [-16.544, 3.973, 13.354], [-15.747, 10.698, 13.376], [-12.904, 6.699, 13.376], [-3.637, 1.33, 13.363], [-2.873, 8.01, 13.366], [-2.606, 7.595, 10.2], [-16.285, 3.572, 10.2], [-15.511, 10.277, 10.2], [-9.059, 8.936, 10.2], [-6.22, 4.913, 10.2], [-3.381, 0.89, 10.2], [-12.672, 6.254, 10.2], [-9.833, 2.231, 10.2], [-6.802, 1.837, 10.187], [-6.028, 8.543, 10.187], [-3.189, 4.52, 10.187], [-13.255, 3.178, 10.187], [-12.481, 9.884, 10.187], [-9.642, 5.861, 10.187], [-0.35, 0.496, 10.187], [-16.094, 7.202, 10.187], [-16.053, 7.143, 7.0], [-13.214, 3.12, 7.0], [-12.439, 9.826, 7.0], [-5.987, 8.484, 7.0], [-3.148, 4.461, 7.0], [-0.309, 0.438, 7.0], [-9.6, 5.802, 7.0], [-6.761, 1.779, 7.0], [-3.731, 1.386, 7.036], [-2.957, 8.091, 7.036], [-16.636, 4.068, 7.036], [-10.183, 2.727, 7.036], [-9.409, 9.432, 7.036], [-6.57, 5.409, 7.036], [-13.796, 0.045, 7.036], [-13.022, 6.75, 7.036]]}, "structure_after_dft": {"cell_A": [[-2.065, 10.729, 0.0], [-16.518, 0.0, 0.0], [0.0, 0.0, 30.551]], "symbols": ["Bi", "Bi", "Se", "Se", "Se", "Bi", "Bi", "Se", "Se", "Se", "Bi", "Bi", "Se", "Se", "Se", "Bi", "Bi", "Se", "Se", "Se", "Bi", "Bi", "Se", "Se", "Se", "Bi", "Bi", "Se", "Se", "Se", "Bi", "Bi", "Se", "Se", "Se", "Bi", "Bi", "Se", "Se", "Se", "Bi", "Bi", "Se", "Se", "Se", "Bi", "Bi", "Se", "Se", "Se", "Bi", "Bi", "Se", "Se", "Se", "Bi", "Bi", "Se", "Se", "Se", "Bi", "Bi", "Bi", "Bi", "Bi", "Bi", "Bi", "Bi", "Bi", "Bi", "Bi", "Bi", "Bi", "Bi", "Bi", "Bi", "Bi", "Bi", "Bi", "Bi", "Bi", "Bi", "Bi", "Bi", "Bi", "Bi", "Bi", "Bi", "Bi", "Bi", "Bi", "Bi", "Bi", "Bi", "Bi", "Bi", "Bi", "Bi", "Bi", "Bi", "Bi", "Bi", "Bi", "Bi", "Bi", "Bi", "Bi", "Bi"], "positions_A": [[-30.66, 10.684, 22.027], [-28.594, 11.877, 18.157], [-30.663, 13.063, 20.076], [-30.662, 10.69, 16.56], [-28.59, 11.878, 23.576], [-32.724, 14.258, 22.033], [-30.664, 15.462, 18.16], [-32.722, 16.645, 20.076], [-32.745, 14.268, 16.576], [-30.655, 15.452, 23.577], [-34.791, 17.832, 22.036], [-32.723, 19.045, 18.154], [-34.786, 20.221, 20.078], [-34.803, 17.833, 16.604], [-32.723, 19.025, 23.579], [-26.527, 10.684, 22.029], [-24.465, 11.873, 18.138], [-26.523, 13.07, 20.068], [-26.53, 10.697, 16.568], [-24.479, 11.866, 23.592], [-28.594, 14.26, 22.023], [-26.521, 15.453, 18.136], [-28.591, 16.644, 20.067], [-28.594, 14.264, 16.582], [-26.539, 15.447, 23.583], [-30.66, 17.837, 22.024], [-28.584, 19.031, 18.149], [-30.661, 20.216, 20.074], [-30.652, 17.837, 16.577], [-28.595, 19.028, 23.578], [-22.406, 10.674, 22.041], [-20.344, 11.863, 18.174], [-22.405, 13.053, 20.103], [-22.398, 10.665, 16.567], [-20.335, 11.866, 23.593], [-24.467, 14.254, 22.036], [-22.406, 15.435, 18.158], [-24.464, 16.632, 20.089], [-24.461, 14.253, 16.551], [-22.408, 15.439, 23.598], [-26.528, 17.834, 22.034], [-24.472, 19.015, 18.146], [-26.523, 20.217, 20.076], [-26.531, 17.845, 16.553], [-24.48, 19.015, 23.599], [-18.277, 10.678, 22.038], [-16.205, 11.881, 18.152], [-18.278, 13.063, 20.089], [-18.278, 10.671, 16.602], [-16.205, 11.873, 23.583], [-20.344, 14.252, 22.042], [-18.28, 15.441, 18.176], [-20.356, 16.636, 20.1], [-20.335, 14.238, 16.587], [-18.266, 15.45, 23.586], [-22.409, 17.826, 22.042], [-20.35, 19.013, 18.185], [-22.416, 20.206, 20.104], [-22.398, 17.811, 16.58], [-20.332, 19.022, 23.588], [-5.878, 8.278, 13.31], [-3.04, 4.273, 13.295], [-0.204, 0.246, 13.276], [-12.314, 9.601, 13.312], [-9.48, 5.576, 13.312], [-6.647, 1.555, 13.313], [-15.942, 6.937, 13.277], [-13.086, 2.899, 13.298], [-10.082, 2.62, 13.225], [-9.312, 9.329, 13.238], [-6.479, 5.326, 13.253], [-16.554, 3.988, 13.249], [-15.779, 10.685, 13.253], [-12.937, 6.653, 13.237], [-3.646, 1.32, 13.251], [-2.876, 8.022, 13.245], [-2.606, 7.595, 10.117], [-16.285, 3.572, 10.117], [-15.511, 10.277, 10.117], [-9.059, 8.936, 10.117], [-6.22, 4.913, 10.117], [-3.381, 0.89, 10.117], [-12.672, 6.254, 10.117], [-9.833, 2.231, 10.117], [-6.802, 1.837, 10.135], [-6.028, 8.543, 10.135], [-3.189, 4.52, 10.135], [-13.255, 3.178, 10.135], [-12.481, 9.884, 10.135], [-9.642, 5.861, 10.135], [-0.35, 0.496, 10.135], [-16.094, 7.202, 10.135], [-16.053, 7.143, 6.992], [-13.214, 3.12, 6.992], [-12.439, 9.826, 6.992], [-5.987, 8.484, 6.992], [-3.148, 4.461, 6.992], [-0.309, 0.438, 6.992], [-9.6, 5.802, 6.992], [-6.761, 1.779, 6.992], [-3.731, 1.386, 6.983], [-2.957, 8.091, 6.983], [-16.636, 4.068, 6.983], [-10.183, 2.727, 6.983], [-9.409, 9.432, 6.983], [-6.57, 5.409, 6.983], [-13.796, 0.045, 6.983], [-13.022, 6.75, 6.983]]}}, {"contact_thickness": "8 planes", "contact_strains": [0.0324, -0.0084], "area_A2": 177.22, "weight": 0.5, "values": {"electron_barrier_eV": -0.928, "hole_barrier_eV": 1.699, "work_function_of_slab_underside_eV": 3.979, "vacuum_level_change_on_adding_sheet_eV": 0.631, "rigid_work_of_separation_J_per_m2": 0.364, "spacing_between_outer_planes_A": 3.257}, "largest_force_eV_per_A": 0.023, "structure_from_learned_potential": {"cell_A": [[-2.065, 10.729, 0.0], [-16.518, 0.0, 0.0], [0.0, 0.0, 33.891]], "symbols": ["Bi", "Bi", "Se", "Se", "Se", "Bi", "Bi", "Se", "Se", "Se", "Bi", "Bi", "Se", "Se", "Se", "Bi", "Bi", "Se", "Se", "Se", "Bi", "Bi", "Se", "Se", "Se", "Bi", "Bi", "Se", "Se", "Se", "Bi", "Bi", "Se", "Se", "Se", "Bi", "Bi", "Se", "Se", "Se", "Bi", "Bi", "Se", "Se", "Se", "Bi", "Bi", "Se", "Se", "Se", "Bi", "Bi", "Se", "Se", "Se", "Bi", "Bi", "Se", "Se", "Se", "Bi", "Bi", "Bi", "Bi", "Bi", "Bi", "Bi", "Bi", "Bi", "Bi", "Bi", "Bi", "Bi", "Bi", "Bi", "Bi", "Bi", "Bi", "Bi", "Bi", "Bi", "Bi", "Bi", "Bi", "Bi", "Bi", "Bi", "Bi", "Bi", "Bi", "Bi", "Bi", "Bi", "Bi", "Bi", "Bi", "Bi", "Bi", "Bi", "Bi", "Bi", "Bi", "Bi", "Bi", "Bi", "Bi", "Bi", "Bi", "Bi", "Bi", "Bi", "Bi", "Bi", "Bi", "Bi", "Bi", "Bi", "Bi", "Bi", "Bi", "Bi", "Bi", "Bi", "Bi"], "positions_A": [[-30.651, 10.7, 25.341], [-28.583, 11.898, 21.445], [-30.644, 13.094, 23.365], [-30.638, 10.723, 19.85], [-28.586, 11.897, 26.89], [-32.718, 14.276, 25.342], [-30.656, 15.481, 21.452], [-32.712, 16.675, 23.362], [-32.724, 14.302, 19.871], [-30.649, 15.47, 26.889], [-34.785, 17.852, 25.339], [-32.702, 19.066, 21.449], [-34.775, 20.245, 23.364], [-34.779, 17.857, 19.908], [-32.713, 19.046, 26.889], [-26.525, 10.702, 25.333], [-24.452, 11.899, 21.434], [-26.513, 13.089, 23.359], [-26.521, 10.714, 19.862], [-24.456, 11.892, 26.89], [-28.586, 14.278, 25.334], [-26.503, 15.482, 21.434], [-28.572, 16.664, 23.358], [-28.588, 14.289, 19.882], [-26.522, 15.468, 26.889], [-30.65, 17.853, 25.338], [-28.568, 19.056, 21.448], [-30.641, 20.243, 23.367], [-30.633, 17.869, 19.875], [-28.587, 19.047, 26.889], [-22.399, 10.697, 25.341], [-20.338, 11.886, 21.452], [-22.392, 13.086, 23.365], [-22.389, 10.688, 19.855], [-20.328, 11.89, 26.89], [-24.464, 14.274, 25.333], [-22.398, 15.455, 21.44], [-24.459, 16.658, 23.362], [-24.438, 14.27, 19.842], [-22.394, 15.47, 26.891], [-26.528, 17.851, 25.333], [-24.463, 19.038, 21.437], [-26.521, 20.239, 23.366], [-26.514, 17.863, 19.847], [-24.459, 19.046, 26.891], [-18.269, 10.701, 25.335], [-16.173, 11.905, 21.453], [-18.265, 13.077, 23.369], [-18.247, 10.688, 19.911], [-16.198, 11.896, 26.89], [-20.334, 14.275, 25.338], [-18.261, 15.462, 21.473], [-20.334, 16.651, 23.378], [-20.318, 14.269, 19.874], [-18.262, 15.471, 26.89], [-22.398, 17.849, 25.343], [-20.339, 19.035, 21.483], [-22.395, 20.238, 23.369], [-22.396, 17.845, 19.872], [-20.329, 19.044, 26.889], [-5.83, 8.239, 16.611], [-2.996, 4.233, 16.61], [-0.175, 0.209, 16.607], [-12.286, 9.562, 16.611], [-9.453, 5.536, 16.61], [-6.615, 1.52, 16.615], [-15.908, 6.891, 16.607], [-13.052, 2.859, 16.616], [-10.01, 2.531, 16.621], [-9.248, 9.252, 16.625], [-6.411, 5.247, 16.624], [-16.484, 3.886, 16.625], [-15.719, 10.59, 16.629], [-12.863, 6.56, 16.626], [-3.573, 1.232, 16.625], [-2.794, 7.924, 16.627], [-2.606, 7.595, 13.591], [-16.285, 3.572, 13.591], [-15.511, 10.277, 13.591], [-9.059, 8.936, 13.591], [-6.22, 4.913, 13.591], [-3.381, 0.89, 13.591], [-12.672, 6.254, 13.591], [-9.833, 2.231, 13.591], [-6.802, 1.837, 13.577], [-6.028, 8.543, 13.577], [-3.189, 4.52, 13.577], [-13.255, 3.178, 13.577], [-12.481, 9.884, 13.577], [-9.642, 5.861, 13.577], [-0.35, 0.496, 13.577], [-16.094, 7.202, 13.577], [-16.053, 7.143, 10.037], [-13.214, 3.12, 10.037], [-12.439, 9.826, 10.037], [-5.987, 8.484, 10.037], [-3.148, 4.461, 10.037], [-0.309, 0.438, 10.037], [-9.6, 5.802, 10.037], [-6.761, 1.779, 10.037], [-3.731, 1.386, 10.039], [-2.957, 8.091, 10.039], [-16.636, 4.068, 10.039], [-10.183, 2.727, 10.039], [-9.409, 9.432, 10.039], [-6.57, 5.409, 10.039], [-13.796, 0.045, 10.039], [-13.022, 6.75, 10.039], [-12.981, 6.692, 7.021], [-10.142, 2.668, 7.021], [-9.368, 9.374, 7.021], [-2.915, 8.033, 7.021], [-16.594, 4.01, 7.021], [-15.82, 10.715, 7.021], [-6.529, 5.351, 7.021], [-3.69, 1.327, 7.021], [-0.659, 0.934, 7.0], [-16.403, 7.64, 7.0], [-13.564, 3.616, 7.0], [-7.112, 2.275, 7.0], [-6.337, 8.981, 7.0], [-3.498, 4.958, 7.0], [-12.79, 10.322, 7.0], [-9.95, 6.298, 7.0]]}, "structure_after_dft": {"cell_A": [[-2.065, 10.729, 0.0], [-16.518, 0.0, 0.0], [0.0, 0.0, 33.891]], "symbols": ["Bi", "Bi", "Se", "Se", "Se", "Bi", "Bi", "Se", "Se", "Se", "Bi", "Bi", "Se", "Se", "Se", "Bi", "Bi", "Se", "Se", "Se", "Bi", "Bi", "Se", "Se", "Se", "Bi", "Bi", "Se", "Se", "Se", "Bi", "Bi", "Se", "Se", "Se", "Bi", "Bi", "Se", "Se", "Se", "Bi", "Bi", "Se", "Se", "Se", "Bi", "Bi", "Se", "Se", "Se", "Bi", "Bi", "Se", "Se", "Se", "Bi", "Bi", "Se", "Se", "Se", "Bi", "Bi", "Bi", "Bi", "Bi", "Bi", "Bi", "Bi", "Bi", "Bi", "Bi", "Bi", "Bi", "Bi", "Bi", "Bi", "Bi", "Bi", "Bi", "Bi", "Bi", "Bi", "Bi", "Bi", "Bi", "Bi", "Bi", "Bi", "Bi", "Bi", "Bi", "Bi", "Bi", "Bi", "Bi", "Bi", "Bi", "Bi", "Bi", "Bi", "Bi", "Bi", "Bi", "Bi", "Bi", "Bi", "Bi", "Bi", "Bi", "Bi", "Bi", "Bi", "Bi", "Bi", "Bi", "Bi", "Bi", "Bi", "Bi", "Bi", "Bi", "Bi", "Bi", "Bi"], "positions_A": [[-30.647, 10.709, 25.297], [-28.582, 11.9, 21.438], [-30.652, 13.092, 23.35], [-30.642, 10.72, 19.836], [-28.584, 11.9, 26.845], [-32.715, 14.284, 25.296], [-30.655, 15.488, 21.443], [-32.718, 16.674, 23.348], [-32.731, 14.298, 19.846], [-30.647, 15.474, 26.841], [-34.784, 17.857, 25.303], [-32.711, 19.072, 21.435], [-34.777, 20.248, 23.346], [-34.791, 17.857, 19.882], [-32.712, 19.049, 26.842], [-26.514, 10.707, 25.302], [-24.455, 11.888, 21.414], [-26.509, 13.091, 23.344], [-26.531, 10.715, 19.841], [-24.464, 11.889, 26.861], [-28.58, 14.283, 25.294], [-26.511, 15.474, 21.412], [-28.577, 16.665, 23.337], [-28.592, 14.292, 19.864], [-26.524, 15.468, 26.852], [-30.646, 17.861, 25.295], [-28.572, 19.052, 21.428], [-30.644, 20.242, 23.346], [-30.637, 17.869, 19.862], [-28.587, 19.049, 26.848], [-22.396, 10.694, 25.311], [-20.332, 11.88, 21.453], [-22.397, 13.066, 23.366], [-22.385, 10.673, 19.85], [-20.321, 11.888, 26.862], [-24.456, 14.275, 25.306], [-22.401, 15.452, 21.438], [-24.456, 16.649, 23.365], [-24.449, 14.263, 19.827], [-22.392, 15.458, 26.863], [-26.516, 17.858, 25.306], [-24.465, 19.03, 21.429], [-26.51, 20.24, 23.361], [-26.524, 17.859, 19.826], [-24.466, 19.035, 26.866], [-18.268, 10.7, 25.309], [-16.189, 11.905, 21.424], [-18.265, 13.084, 23.355], [-18.262, 10.687, 19.883], [-16.195, 11.898, 26.844], [-20.331, 14.27, 25.311], [-18.264, 15.46, 21.45], [-20.345, 16.656, 23.372], [-20.327, 14.259, 19.869], [-18.26, 15.474, 26.848], [-22.397, 17.844, 25.311], [-20.333, 19.03, 21.47], [-22.408, 20.226, 23.372], [-22.391, 17.828, 19.868], [-20.325, 19.046, 26.856], [-5.833, 8.238, 16.598], [-2.998, 4.231, 16.587], [-0.169, 0.195, 16.571], [-12.283, 9.545, 16.598], [-9.451, 5.525, 16.599], [-6.611, 1.511, 16.599], [-15.904, 6.873, 16.568], [-13.05, 2.838, 16.587], [-10.006, 2.532, 16.586], [-9.238, 9.252, 16.599], [-6.407, 5.257, 16.604], [-16.478, 3.893, 16.604], [-15.712, 10.589, 16.603], [-12.862, 6.56, 16.588], [-3.569, 1.25, 16.598], [-2.795, 7.94, 16.598], [-2.606, 7.595, 13.571], [-16.285, 3.572, 13.571], [-15.511, 10.277, 13.571], [-9.059, 8.936, 13.571], [-6.22, 4.913, 13.571], [-3.381, 0.89, 13.571], [-12.672, 6.254, 13.571], [-9.833, 2.231, 13.571], [-6.802, 1.837, 13.548], [-6.028, 8.543, 13.548], [-3.189, 4.52, 13.548], [-13.255, 3.178, 13.548], [-12.481, 9.884, 13.548], [-9.642, 5.861, 13.548], [-0.35, 0.496, 13.548], [-16.094, 7.202, 13.548], [-16.053, 7.143, 10.096], [-13.214, 3.12, 10.096], [-12.439, 9.826, 10.096], [-5.987, 8.484, 10.096], [-3.148, 4.461, 10.096], [-0.309, 0.438, 10.096], [-9.6, 5.802, 10.096], [-6.761, 1.779, 10.096], [-3.731, 1.386, 10.108], [-2.957, 8.091, 10.108], [-16.636, 4.068, 10.108], [-10.183, 2.727, 10.108], [-9.409, 9.432, 10.108], [-6.57, 5.409, 10.108], [-13.796, 0.045, 10.108], [-13.022, 6.75, 10.108], [-12.981, 6.692, 7.095], [-10.142, 2.668, 7.095], [-9.368, 9.374, 7.095], [-2.915, 8.033, 7.095], [-16.594, 4.01, 7.095], [-15.82, 10.715, 7.095], [-6.529, 5.351, 7.095], [-3.69, 1.327, 7.095], [-0.659, 0.934, 7.061], [-16.403, 7.64, 7.061], [-13.564, 3.616, 7.061], [-7.112, 2.275, 7.061], [-6.337, 8.981, 7.061], [-3.498, 4.958, 7.061], [-12.79, 10.322, 7.061], [-9.95, 6.298, 7.061]]}}], "notes_on_the_results": {"notes": ["in the first cell, the slab no longer has its crystal's structure, since two of its planes that were built 0.21 Å apart are now nearly level (0.02 Å apart)", "in the second cell, the slab no longer has its crystal's structure, since two of its planes that were built 0.21 Å apart are now nearly level (0.01 Å apart)", "in the slab's own method the sheet's conduction edge lies at −0.36 eV from the Fermi level, so with 0.1 eV of smearing electrons enter that band and hold the Fermi level there; the electron barrier uses HSE06's edge with its spin–orbit shift, which lies at −0.51 eV from that one", "a negative electron barrier means that there is none, and its size is overstated, by up to 0.51 eV, since in the slab's own method, which has no spin–orbit coupling, that band begins to fill so much later"]}, "run_times": ["starting structure from the learned potential PET-MAD, 2 runs (108 to 124 atoms): 28 to 38 s each on 16 vCPUs (AMD EPYC).", "r²SCAN+rVV10 relaxation in our DFT code, 2 runs (108 to 124 atoms): 814 to 1,457 s each on 60 vCPUs (AMD EPYC, Intel Xeon).", "r²SCAN+rVV10 single point in our DFT code, 2 runs (108 to 124 atoms): 153 to 296 s each on 60 vCPUs (AMD EPYC, Intel Xeon).", "r²SCAN+rVV10 single points on the whole and its two parts in our DFT code, 2 runs (108 to 124 atoms): 278 to 379 s each on 60 vCPUs (AMD EPYC).", "HSE06 run on the free sheet of Bi₂Se₃ for its spin–orbit shifts, without the coupling, started from r²SCAN, in our DFT code (5 atoms): 58 s on 16 vCPUs (Intel Xeon).", "HSE06 run on the free sheet of Bi₂Se₃ for its spin–orbit shifts, with the coupling, started from r²SCAN, in our DFT code (5 atoms): 725 s on 16 vCPUs (Intel Xeon)."]}